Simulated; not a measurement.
{"material": "amorphous Ag₁₂Te₈₈", "family": "selector and phase-change alloys", "design": {"base": "Te", "second": "Ag", "second_percent": 12, "third": null, "third_percent": 0, "fourth": null, "fourth_percent": 0}, "nominal_atomic_percent": {"Ag": 12.0, "Te": 88.0}, "method": "One cell of this glass, which learned potentials quenched from the melt and DFT then relaxed. One cell's values scatter about the glass's. The melts were cooled under a load, which was chosen to bring six trial glasses near their measured densities. So fast a quench leaves more disorder than a real glass has, and the composition may really crystallise or unmix. VASP then calculated the cells in r²SCAN+rVV10 at one k-point, without spin. A cell counts as relaxed if no force is over 0.15 eV/Å. A learned potential proposes how the ions follow a strain or a field, and directions in which it slides are pinned. That can leave one cell's modulus a fifth too high. The moduli are Voigt's averages, an upper bound. Neighbours are counted within 0.4 Å of the sum of their covalent radii but not across four-membered rings, and their means are over the atoms. The mean bond length averages each kind of bond's median. The formation energy is from the elements' crystals and molecules, whose runs had their own cutoff and k-meshes, with no correction. The electrons' responses are plain r²SCAN's. The spectrum is of independent electrons on a finer mesh, with the empty bands raised by HSE06's shift. Tauc's line is fitted where α is 100,000 to 400,000 per cm. The index is at 1550 nm, from that spectrum alone. The index leaves out the defects' absorption, below the Tauc gap or under 0.25 eV in r²SCAN. A nearly gapless cell's index can be a fifth from the others'.", "check_against_measurements": {"summary": "Against measurements on chalcogenide films and glasses, this method's mean error, and its root-mean-square error in a change, were: density 3% low and 4% (32 cases, and 1 with no value); Young's modulus 14% low and 20% (32 cases); index 7% high and 11% (18 cases); dielectric constant κ 4% high and 24% (8 cases, and 2 with no value); Tauc gap 22% low and 29% (27 cases). Over amorphous materials of all sorts, they were 1% high and 2% for 50 bond lengths, and 1% high and 13% for 53 coordination numbers. Between like materials the Tauc gap did no better than predicting no change. There were too few cases to judge dielectric constant κ. No formation energy or thermal conductivity was compared.", "properties": {"density": {"bar": "met", "least_change_taken_as_resolved": "10%"}, "Young's modulus": {"bar": "missed, with an error in a change of 20%, against a bar of 13% and 44% for predicting no change", "least_change_taken_as_resolved": "22%"}, "refractive index": {"bar": "missed, with an error in a change of 11%, against a bar of 3.5% and 22% for predicting no change", "least_change_taken_as_resolved": "13%"}, "mean bond length": {"bar": "missed, with an error in a change of 2.7% among films, against a bar of 2% and 22% for predicting no change", "least_change_taken_as_resolved": "4%"}, "mean coordination number": {"bar": "missed, with an error in a change of 13% (15% among films), against a bar of 10% and 69% for predicting no change", "least_change_taken_as_resolved": "17%"}}, "failed": {"Tauc gap, between like materials": "an error in a change of 29%, against a bar of 9% and 24% for predicting no change"}}, "atoms_in_the_cell": {"Ag": 12, "Te": 88}, "density_g_per_cm3": 6.262, "youngs_modulus_gpa": 22.97, "mean_coordination": 3.02, "mean_bond_length_angstrom": 2.885, "formation_energy_ev_per_atom": 0.095, "bulk_modulus_gpa": 23.062, "shear_modulus_gpa": 8.609, "failures": [], "structure_from_the_learned_potential": {"cubic_cell_side_angstrom": 14.707, "positions_angstrom": {"Ag": [[10.312, 9.66, 4.788], [12.362, 7.407, 2.956], [6.635, 5.995, 13.334], [10.582, 0.436, 7.577], [12.226, 2.158, 4.412], [0.622, 7.674, 3.368], [3.964, 9.282, 5.455], [12.039, 5.974, 5.59], [3.633, 8.278, 0.319], [4.249, 0.863, 14.536], [13.485, 3.161, 8.641], [14.399, 13.997, 11.49]], "Te": [[8.72, 12.253, 5.387], [10.224, 2.153, 9.754], [13.361, 9.372, 4.598], [5.48, 0.691, 7.453], [3.465, 5.346, 4.149], [8.066, 1.977, 14.191], [0.789, 11.123, 10.888], [10.13, 5.776, 10.391], [1.1, 11.949, 6.206], [3.776, 8.864, 11.135], [8.516, 3.479, 5.967], [10.982, 14.69, 14.338], [11.935, 12.886, 10.301], [11.447, 11.13, 12.586], [1.361, 3.743, 7.452], [1.192, 6.223, 0.979], [9.531, 0.039, 11.637], [8.656, 0.629, 5.461], [7.42, 8.621, 12.553], [11.726, 9.161, 0.677], [13.469, 0.47, 8.0], [9.775, 8.969, 7.505], [1.426, 3.139, 11.694], [6.68, 9.467, 4.589], [5.695, 7.808, 9.332], [11.573, 12.584, 5.383], [4.95, 6.582, 2.204], [7.499, 11.203, 11.022], [13.794, 10.76, 2.076], [6.527, 10.309, 8.347], [11.275, 3.539, 6.595], [6.924, 6.689, 5.429], [8.947, 12.212, 13.418], [9.967, 12.405, 8.147], [5.786, 1.034, 3.593], [2.902, 2.049, 9.51], [9.794, 6.741, 4.015], [10.525, 8.372, 11.274], [12.502, 8.08, 7.351], [2.276, 3.394, 1.538], [14.133, 7.78, 13.314], [1.71, 9.987, 13.643], [2.997, 12.16, 0.097], [13.13, 5.71, 9.804], [13.608, 2.014, 11.302], [4.815, 4.668, 9.619], [6.111, 9.898, 0.116], [7.864, 8.424, 1.936], [5.544, 0.267, 11.28], [6.505, 3.693, 11.635], [3.64, 12.924, 10.862], [4.962, 13.348, 5.596], [13.419, 5.08, 12.565], [1.356, 6.128, 9.596], [4.153, 3.554, 14.111], [14.52, 3.446, 3.543], [7.644, 3.252, 8.962], [6.536, 4.151, 0.924], [0.989, 7.835, 7.457], [10.239, 3.715, 13.571], [1.523, 14.228, 9.271], [7.575, 13.77, 9.597], [13.326, 8.912, 10.835], [13.309, 5.225, 1.585], [13.707, 11.407, 8.6], [9.209, 6.973, 14.425], [5.429, 11.538, 2.73], [3.697, 11.322, 7.276], [13.994, 0.17, 5.309], [0.15, 5.718, 5.468], [9.781, 10.622, 2.149], [4.277, 6.747, 6.535], [6.376, 13.947, 14.132], [13.455, 13.259, 14.087], [1.736, 1.704, 5.438], [2.737, 9.471, 2.995], [3.237, 0.646, 2.423], [8.688, 6.417, 7.923], [10.139, 1.006, 3.113], [4.903, 2.898, 5.736], [2.133, 14.274, 13.199], [11.955, 13.06, 2.662], [7.313, 13.486, 2.102], [3.853, 6.604, 12.752], [1.644, 12.033, 3.469], [12.291, 2.383, 0.281], [0.303, 0.537, 0.666], [9.678, 4.968, 1.799]]}}, "structure_relaxed_by_dft": {"cubic_cell_side_angstrom": 14.919, "positions_angstrom": {"Ag": [[10.165, 9.594, 4.789], [12.449, 7.502, 2.991], [6.6, 6.082, 13.494], [10.902, 0.241, 7.556], [12.417, 2.343, 4.47], [0.398, 7.985, 3.376], [3.954, 9.437, 5.452], [12.32, 6.068, 5.595], [3.553, 8.324, 0.231], [4.375, 0.66, 14.767], [13.796, 3.166, 8.778], [14.64, 14.333, 11.638]], "Te": [[9.126, 12.233, 5.496], [10.453, 2.033, 9.692], [13.276, 9.519, 4.702], [5.325, 0.679, 7.73], [3.584, 5.336, 4.205], [8.271, 2.299, 14.312], [0.995, 10.922, 11.619], [10.073, 5.941, 10.592], [0.86, 11.71, 6.29], [3.833, 8.789, 11.128], [8.874, 3.489, 6.24], [11.211, 0.148, 14.43], [12.188, 12.989, 10.504], [11.692, 11.267, 12.835], [1.385, 3.817, 7.527], [1.204, 6.434, 1.004], [9.679, 14.915, 11.58], [8.895, 0.772, 5.44], [7.281, 8.786, 12.787], [11.741, 9.234, 0.74], [13.803, 0.421, 8.053], [9.984, 8.968, 7.555], [1.578, 3.326, 11.844], [6.616, 9.681, 4.426], [5.899, 7.93, 9.382], [11.81, 13.04, 5.392], [4.868, 6.603, 2.097], [7.671, 11.35, 11.215], [13.749, 10.996, 2.188], [6.535, 10.493, 8.573], [11.612, 3.682, 6.763], [7.05, 6.786, 5.398], [9.196, 12.399, 13.566], [10.237, 12.469, 8.245], [5.944, 1.141, 3.771], [3.028, 2.11, 9.649], [9.981, 6.666, 4.079], [10.71, 8.532, 11.338], [12.736, 8.153, 7.421], [2.453, 3.271, 1.583], [14.255, 7.835, 13.794], [1.474, 10.188, 14.312], [3.23, 12.365, 0.149], [13.316, 5.821, 10.006], [14.002, 2.225, 11.475], [4.949, 4.552, 9.673], [6.035, 9.992, 0.098], [7.738, 8.424, 1.898], [5.696, 0.178, 11.401], [6.572, 3.682, 11.842], [3.771, 13.138, 11.047], [4.839, 13.545, 5.788], [13.656, 5.124, 12.74], [1.255, 6.336, 9.724], [4.255, 3.383, 14.26], [14.649, 3.71, 3.524], [7.825, 3.192, 9.193], [6.594, 4.28, 0.867], [1.063, 8.086, 7.602], [10.526, 3.881, 13.519], [1.483, 14.404, 9.467], [7.795, 13.857, 9.641], [13.642, 9.089, 11.165], [13.496, 5.366, 1.569], [13.902, 11.278, 9.005], [9.236, 7.1, 14.559], [5.432, 11.904, 2.883], [3.574, 11.483, 7.291], [14.313, 0.399, 5.352], [0.235, 5.894, 5.479], [9.688, 10.552, 2.121], [4.397, 6.867, 6.474], [6.727, 14.216, 14.507], [13.661, 13.633, 14.192], [1.881, 1.816, 5.568], [2.607, 9.673, 3.028], [3.428, 0.726, 2.561], [8.712, 6.505, 8.037], [10.323, 1.243, 3.089], [5.076, 2.922, 5.945], [2.225, 14.353, 13.421], [11.999, 13.334, 2.652], [7.505, 13.688, 2.26], [3.817, 6.643, 12.856], [1.423, 12.173, 3.607], [12.531, 2.557, 0.153], [0.372, 0.596, 0.597], [9.661, 5.105, 1.763]]}}, "run_times": ["melt and quench on the learned potential PET-MAD-S 1.6 (with VASP's single points, to correct its pressure), 6 runs (100 atoms): 3,008 to 6,218 s each on 4 vCPUs (AMD EPYC, Intel Xeon).", "r²SCAN+rVV10 relaxation in VASP, 6 runs (100 atoms): 990 to 3,368 s each on 16 vCPUs (AMD EPYC, Intel Xeon).", "a step, with no result, 4 runs: 112 to 160 s each on 16 vCPUs (AMD EPYC, Intel Xeon).", "r²SCAN+rVV10 elastic constants in VASP, 5 runs (100 atoms): 1,207 to 3,650 s each on 16 vCPUs (AMD EPYC, Intel Xeon).", "HSE06 levels in VASP, 4 runs (100 atoms): 255 to 461 s each on 16 vCPUs (AMD EPYC, Intel Xeon).", "r²SCAN optical spectrum in VASP, 4 runs (100 atoms): 806 to 1,224 s each on 16 vCPUs (AMD EPYC).", "r²SCAN+rVV10 elastic constants in VASP, with no result: 443 s on 16 vCPUs (AMD EPYC)."]}